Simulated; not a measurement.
{"formula": "La4Co3", "space_group": "R-3m", "property": "Bader charges", "method": {"name": "r²SCAN, with Bader's analysis of the density", "program": "our DFT code", "known_error": "In our tests on over 100 crystals, our DFT code's and VASP's mean charges of an element differed by 0.01 e in the median, and by about 0.3 e at most, in perchlorates, where our DFT code's match a calculation with all the electrons."}, "notes": ["Sites are numbered by element in the order of the structure's list, and are given only where an element's atoms differ by 0.05 e or more.", "A Bader charge is not an oxidation state: in a salt it's usually smaller, and in an alloy it also counts how the atoms share the space.", "Our own script averages the atoms' charges, and gives any maximum of the density on a bond between two like atoms of a non-metal or metalloid to those atoms.", "Electrons between the atoms, as in an electride, count as an atom's unless the density has a maximum there.", "The remaining notes are on the crystal's structure and ground state.", "r²SCAN puts the magnetic metals Cr, Fe and Co too low in energy beside many of their compounds, so one that has been made can seem unstable, most of all where that element is among its competing phases.", "r²SCAN can give a metal moments that are too large, or that the real one lacks, and can choose the wrong order."], "caution": "The crystal's structure or ground state is in some doubt; see the notes after the results.", "values": {"mean_charges_e": {"La": 1.0, "Co": -1.33}, "charges_of_unlike_sites_e": {"La1": 0.96, "La2": 1.04, "Co1": -1.07, "Co2": -1.46}, "mean_basin_volumes_Å3": {"La": 25.2, "Co": 24.9}}, "structure": {"cell": {"a": 5.005, "c": 24.282}, "sites": [["La", "6c", 0, 0, 0.1254], ["La", "6c", 0, 0, 0.3764], ["Co", "3a", 0, 0, 0], ["Co", "6c", 0, 0, 0.2514]], "relaxed_in": "r²SCAN", "starting_structure": "a guess, made by putting other elements into a known structure and scaling its cell"}, "ground_state": {"method": "r²SCAN", "program": "our DFT code", "energy_above_hull_meV_per_atom": 145, "magnetic_order": "antiferromagnetic"}, "notes_on_the_results": {"notes": ["The remaining notes are on the crystal's structure and ground state.", "In its magnetic order, a distortion strains the crystal by up to 0.7%, which is averaged out in the structure that is given."]}, "run_times": {"this_property": ["Our DFT code, r²SCAN single point with Bader charges (14 atoms, 256 k-points, spin-polarised): 63 s on 16 vCPUs (AMD EPYC)."]}}